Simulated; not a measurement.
{"formula": "BaVMo2O8", "space_group": "P-3m1", "property": "Bader charges", "method": {"name": "r²SCAN+U (U = 1 eV on V and 2.7 eV on Mo), with Bader's analysis of the density", "program": "our DFT code", "known_error": "In our tests on over 100 crystals, our DFT code's and VASP's mean charges of an element differed by 0.01 e in the median, and by about 0.3 e at most, in perchlorates, where our DFT code's match a calculation with all the electrons."}, "notes": ["Sites are numbered by element in the order of the structure's list, and are given only where an element's atoms differ by 0.05 e or more.", "A Bader charge is not an oxidation state: in a salt it's usually smaller, and in an alloy it also counts how the atoms share the space.", "Our own script averages the atoms' charges, and gives any maximum of the density on a bond between two like atoms of a non-metal or metalloid to those atoms.", "The remaining notes are on the crystal's structure and ground state.", "In our tests on oxides, the gap in r²SCAN with a U missed measured ones by 0.5 eV on average, and was about as often too wide as too narrow.", "r²SCAN+U can choose the wrong magnetic order, or give one to a crystal that really has none."], "caution": "The crystal's structure or ground state is in some doubt; see the notes after the results.", "structure": {"cell": {"a": 5.741, "c": 7.104}, "sites": [["Ba", "1a", 0, 0, 0], ["V", "1b", 0, 0, 0.5], ["Mo", "2d", "1/3", "2/3", 0.2471], ["O", "2d", "1/3", "2/3", 0], ["O", "6i", 0.1626, 0.8374, 0.3218]], "relaxed_in": "r²SCAN+U (U = 1 eV on V and 2.7 eV on Mo)", "starting_structure": "a calculated one from the Alexandria database"}, "values": {"mean_charges_e": {"Ba": 1.68, "V": 1.77, "Mo": 2.71, "O": -1.11}, "charges_of_unlike_sites_e": {"O1": -1.05, "O2": -1.13}, "mean_basin_volumes_Å3": {"Ba": 24.7, "V": 9.1, "Mo": 11.4, "O": 17.4}}, "ground_state": {"method": "r²SCAN+U", "program": "our DFT code", "energy_above_hull_meV_per_atom": 93, "magnetic_order": "ferromagnetic", "kind_of_order_is_decided_in_this_method": false}, "notes_on_the_results": {"notes": ["The basins leave out 3% of the cell, where the density is under 0.001 electrons per bohr³.", "The remaining notes are on the crystal's structure and ground state.", "The magnetic order is undecided, since the lowest states are too close to rank with confidence.", "The gap depends on the order: in r²SCAN+U and on the same k-points, another state, with opposed spins and no net moment, has a gap that is 0.12 eV wider."]}, "run_times": {"this_property": ["Our DFT code, r²SCAN+U single point with Bader charges (12 atoms, 288 k-points, spin-polarised): 15 s on 16 vCPUs (AMD EPYC)."]}}